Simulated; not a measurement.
{"formula": "MnInF6", "space_group": "P-1", "property": "band gap", "method": {"name": "HSE06, without phonons or spin–orbit coupling", "program": "dft", "known_error": "In our tests on 44 magnetic insulators of 3d metals, HSE06 missed the measured gap, mostly an edge of absorption, by 0.7 eV on average, and was usually too wide."}, "notes": ["The least direct gap is taken within one spin.", "HSE06's band edges were sought on its k-mesh, at points where the ground state's bands lie at or near their edges, and where its own levels pointed to a narrower gap. So a place that symmetry doesn't fix is usually taken from those bands, and is only rough.", "Excitations within a partly filled d shell can absorb light far below this gap.", "HSE06 with spin–orbit coupling isn't set up here for magnets.", "Spin–orbit coupling, which is left out, may change this gap.", "Coordinates of k are in the reciprocal axes of the conventional cell.", "The remaining notes are on the crystal's structure and ground state.", "r²SCAN+U can choose the wrong magnetic order, or give one to a crystal that really has none."], "caution": "The crystal's structure or ground state is in some doubt; see the notes after the results.", "values": {"band_gap_eV": 3.2, "gap_type": "indirect", "valence_top_at": "Γ", "conduction_bottom_at": "near k = (0.24, 0.47, 0.5)", "least_direct_gap_eV": 3.46, "least_direct_gap_at": "zone-boundary point k = (0, 0.5, −0.5)", "band_gap_with_spin_orbit_eV": null, "sizes_of_the_largest_moments_within_atomic_spheres_μB": {"Mn": 3.31}}, "structure": {"cell": {"a": 5.09, "b": 5.116, "c": 5.484, "alpha": 89.82, "beta": 62.59, "gamma": 61.94}, "sites": [["Mn", "1a", 0, 0, 0], ["In", "1g", 0, 0.5, 0.5], ["F", "2i", 0.124, 0.1084, 0.2374], ["F", "2i", 0.1342, 0.2331, 0.7654], ["F", "2i", 0.5004, 0.3835, 0.251]], "relaxed_in": "r²SCAN+U (U = 1.7 eV on Mn)", "starting_structure": "a calculated one from the Alexandria database"}, "ground_state": {"method": "r²SCAN+U", "program": "dft", "energy_above_hull_meV_per_atom": 20, "band_gap_eV": 1.45, "magnetic_order": "ferromagnetic", "kind_of_order_is_decided_in_this_method": false}, "notes_on_the_results": {"notes": ["Both edges belong to the majority spin.", "The remaining notes are on the crystal's structure and ground state.", "The magnetic order is undecided, since the lowest states are too close to rank with confidence.", "The gap depends on the order: in r²SCAN+U and on the same k-points, another state, with opposed spins and no net moment, has a gap that is 0.25 eV wider."]}, "run_times": {"this_property": ["HSE06 single point with band energies (8 atoms, 4×4×4 k-mesh, bands at 2 k-points, spin-polarised): 17 s on 16 vCPUs (AMD EPYC)."]}}